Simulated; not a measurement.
{"formula": "ZnSb2O4", "space_group": "P4_2/mbc", "property": "doping limits", "method": {"name": "r²SCAN supercells of the charged native defects, at one k-point, corrected for their size, and set against HSE06's band edges", "program": "VASP 6.6.1, with our DFT code for the band edges and the permittivity, and pydefect 0.10.1 for the correction", "known_error": "Where two crystals' limits differed by 0.75 eV or more, the one with the lower value had reached the higher measured carrier density in 26 of 26 p-type pairs, mostly against three oxides, and 36 of 47 n-type ones, and in wide gaps the limits can be too hopeful by 0.7 eV or more."}, "notes": ["The limits are from vacancies of Zn, Sb and O; interstitial Zn, Sb and O; the antisites O on Zn, O on Sb, Zn on O, Sb on O, Sb on Zn and Zn on Sb. Net charges are in brackets, with any spin. With its electrons paired, each is taken at its usual charges, or, if it has none, at growing charges of both signs, up to one that is too great for it, and beyond 4 only as far as its ions' full charges lead. Unpaired electrons are tried where one of those states has a level for them. A listed state needn't be the defect's stable one anywhere in the gap, and at a high charge may include carriers that the host traps beside it. The supercell has 56 atoms, and its images lie 10.4 Å apart. There, at one mean-value k-point, away from Γ, VASP relaxed 97 defect structures with PBEsol, and then, with r²SCAN, each defect's best at each charge that it held. A relaxation stops, often at its first step in the second functional, once it is predicted to gain under 4 meV more in the first or 8 meV in the second, and that gain is counted. One that runs out of steps may have up to 50 meV left. The size correction (after Kumagai and Oba) uses a static permittivity of 10.3 to 11.8 by axis.", "A limit is the Fermi level at which the first of these native defects costs nothing, and says nothing of whether a dopant dissolves or is shallow.", "The remaining notes are on the crystal's structure and ground state.", "The gap in r²SCAN is typically 20 to 30% too narrow, by our tests."], "caution": "Some of these results are doubtful; see the notes after them.", "structure": {"cell": {"a": 8.559, "c": 5.949}, "sites": [["Zn", "4d", 0, 0.5, 0.25], ["Sb", "8h", 0.1633, 0.1782, 0], ["O", "8g", 0.1806, 0.6806, 0.25], ["O", "8h", 0.138, 0.4043, 0]], "relaxed_in": "r²SCAN", "starting_structure": "a measured one from the Crystallography Open Database"}, "values": {"host_band_gap_eV": 3.63, "p_type_limit_above_valence_band_eV": 1.42, "n_type_limit_below_conduction_band_eV": 0.37, "growth_for_these_limits": "the best for each doping"}, "ground_state": {"method": "r²SCAN", "program": "our DFT code", "energy_above_hull_meV_per_atom": 0, "magnetic_order": "none"}, "notes_on_the_results": {"notes": ["Aligned by the mean electrostatic potential, HSE06's valence-band top lies 0.43 eV below r²SCAN's, and its conduction-band bottom 0.18 eV above r²SCAN's, whose gap is 3.02 eV with the supercell's settings. These values leave out spin–orbit coupling, which hardly changes the ground state's gap. The chemical potentials are bounded by the crystal's competing phases, calculated in our DFT code with r²SCAN at 0 K, and by O₂ at 1000 K and 1 bar, with free energies from CODATA and the NIST-JANAF tables. Any lower form of its own formula is ignored.", "p-type limit: 1.42 eV, counted from the valence-band top into the gap. With the Fermi level there, Sb on Zn (3+) costs nothing. This is in the growth that favours p-type doping most, with chemical potentials, counted from the elements at 0 K, of −1.26 eV for Zn, −0.47 eV for Sb and −2.04 eV for O, in equilibrium with solid Zn₇Sb₂O₁₂ and solid ZnSb₂O₆ from the Materials Project.", "In that growth, with the Fermi level at the valence-band top, the formation energies, in the order in which the donors would pin it, are −4.25 eV for Sb on Zn (3+), −2.29 eV for the O vacancy (2+), −1.94 eV for Sb on Zn (2+, spin 1/2), −2.11 eV for interstitial Sb (3+), −1.53 eV for Sb on O (4+, spin 1/2), −1.44 eV for Zn on O (4+), −1.06 eV for Sb on O (3+), −1.54 eV for Sb on O (5+), −0.47 eV for interstitial Zn (2+), −0.58 eV for Zn on O (3+, spin 1/2), −0.14 eV for Sb on Zn (+), 0.35 eV for interstitial Sb (4+, spin 1/2), 0.61 eV for interstitial Sb (5+), 0.34 eV for Zn on O (2+), 0.31 eV for the O vacancy (+, spin 1/2), 0.87 eV for Sb on O (2+, spin 1/2), 1.69 eV for interstitial Zn (+, spin 1/2), 2.18 eV for Zn on O (+, spin 1/2), 2.36 eV for Sb on O (+), 7.54 eV for O on Sb (3+), 5.72 eV for O on Sb (2+, spin 1/2), 6.37 eV for O on Zn (2+) and 6.14 eV for O on Sb (+). Where a defect costs more at a greater charge, by these energies it never takes that charge with the Fermi level in the gap. For a lower form of interstitial Sb (4+, spin 1/2), O on Zn (4+), O on Zn (3+), O on Zn (+), a lower form of O on Sb (3+) and a lower form of Sb on O (5+) there is only a rough estimate from PBEsol, by which each would pin the Fermi level later. Sb on Zn (3+) has 6 O at 1.97 to 2.08 Å, where Zn had 6 O at 2.07 to 2.19 Å.", "n-type limit: 0.37 eV, counted from the conduction-band bottom into the gap. With the Fermi level there, interstitial O (2−) and the Zn vacancy (2−) cost nothing. This is in the growth that favours n-type doping most, with chemical potentials, counted from the elements at 0 K, of −0.91 eV for Zn, 0.00 eV for Sb and −2.36 eV for O, in equilibrium with elemental Sb and solid ZnO from the Materials Project.", "In that growth, with the Fermi level at the conduction-band bottom, the formation energies, in the order in which the acceptors would pin it, are −0.74 eV for interstitial O (2−), −0.74 eV for the Zn vacancy (2−), −0.73 eV for the Sb vacancy (3−), −0.17 eV for Zn on Sb (−), −0.47 eV for O on Zn (4−), 2.30 eV for O on Sb (3−), 2.38 eV for Sb on O (3−), 0.79 eV for interstitial O (−, spin 1/2), 2.42 eV for Sb on O (2−, spin 1/2), 2.64 eV for Zn on O (2−), 2.75 eV for O on Zn (2−), 3.74 eV for O on Sb (2−, spin 1/2), 2.45 eV for Sb on O (−), 3.40 eV for Zn on O (−, spin 1/2) and 6.21 eV for O on Sb (−). For the Sb vacancy (2−), O on Zn (3−) and O on Sb (5−) there is only a rough estimate from PBEsol, by which each would pin the Fermi level later. Interstitial O (2−) has 2 Sb at 2.06 to 2.11 Å.", "HSE06 often falls short in a gap this wide. DD-RSH-CAM, a hybrid whose exact exchange follows the crystal's screening in r²SCAN, puts the band edges 4.4 eV apart, by our DFT code and without spin–orbit coupling. In oxides that is often 0.5 eV or more too wide. With its edges in place of HSE06's, the same defects would give a p-type limit of 1.94 eV and an n-type limit of 0.57 eV. In our tests on four oxides and nitrides, published n-type limits lay within about 0.2 eV of DD-RSH-CAM's, and three p-type ones between the two hybrids'.", "O on Sb (4+) is left out, since it doesn't hold that charge here, and takes electrons from the valence band or from distant atoms. Zn on O (4−) and Zn on O (3−) are left out, since each doesn't hold that charge here, and gives electrons to the conduction band or to distant atoms. Whether a defect holds a charge was tested only in PBEsol or r²SCAN, so a state that is left out might be held with the Fermi level between r²SCAN's band edge and HSE06's. One of the runs for O on Zn (2+) gave no usable energy, so a cheaper form may have been missed. A hole or an electron in a wide orbital that is made of a band's own states is taken to move with that band's edge from r²SCAN to HSE06. The formation energies above include that change, which is 0.86 eV for O on Sb (3+).", "The remaining notes are on the crystal's structure and ground state.", "Learned potentials relaxed some other structures of this formula and put them higher, and DFT didn't calculate them, so one may still be lower."]}, "run_times": {"this_property": ["Our DFT code, r²SCAN single point (28 atoms, 24 k-points): 15 s on 4 vCPUs (AMD EPYC).", "Our DFT code, HSE06 single point with band energies (28 atoms, 16 k-points, bands at 2 k-points): 1.8 min on 16 vCPUs (AMD EPYC).", "Our DFT code, r²SCAN single point with band energies (28 atoms, 54 k-points, bands at 4 k-points): 21 s on 4 vCPUs (AMD EPYC).", "Our DFT code, r²SCAN DFPT Γ-point phonons, permittivity and Born charges with their ground state (28 atoms, 24 k-points, further k-points of its own for the field's response): 74 s on 16 vCPUs (AMD EPYC).", "pydefect, finite-size charge corrections, 135 runs: 2 to 4 s each on 4 vCPUs (AMD EPYC), summing to 6.3 min.", "Our DFT code, r²SCAN DFPT permittivity and Born charges with their ground state (28 atoms, 24 k-points, further k-points of its own for the field's response): 31 s on 16 vCPUs (AMD EPYC).", "Our DFT code, RPA@r²SCAN dielectric matrix at one q-point with its ground state (28 atoms, 2 k-points, 1,818 empty bands, 150 eV screening cutoff): 53 s on 16 vCPUs (AMD EPYC).", "Our DFT code, DD-RSH-CAM single point (28 atoms, 16 k-points): 64 s on 16 vCPUs (AMD EPYC).", "Our DFT code, DD-RSH-CAM's screened stand-in single point with band energies (28 atoms, 16 k-points, bands at 2 k-points): 2.0 min on 16 vCPUs (AMD EPYC).", "Its runs, timed or not, include those on the perfect crystal, and any on an element, but not those behind its hull of competing phases."]}}